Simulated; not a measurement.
{"step": "cyclo[CH(O)CHCH2CH2CHCH]* → chd* + O*", "abbreviations": {"chd": "1,3-cyclohexadiene, C6H8"}, "face": "Ir(211)", "about": "Part of a network of reactions for the thermal atomic layer deposition of Ir on itself. The slab was cut from the crystal at rev-vdW-DF2's lattice (a = 3.859 Å), and is 8.5 Å thick, with its lowest 50% of atoms held. It has (111) terraces three atoms wide, between (100) steps. In rev-vdW-DF2's tests of this slab with Cl, CO and an adatom, a finer k-mesh than the energies' moved an energy of adsorption by up to 0.008 eV (0.4%), a wider cell (where the site was the same) by 0.009 eV (0.5%), and more held layers by 0.02 eV (1.2%), where the percentages are of those energies' mean size.", "method": "Plane-wave PAW DFT in our DFT code. rev-vdW-DF2 made the structures and vibrations, from starts that learned potentials proposed, and r²SCAN+rVV10, optB88-vdW and RPBE are single points on those structures. optB88-vdW is close kin to rev-vdW-DF2, so their agreement shows little, and RPBE has no dispersion, so it binds large fragments too weakly. A star marks what is adsorbed. Each fragment is alone in its cell on a clean face, where a film that grows is crowded and rough. Energies are electronic, with no zero-point energy unless they say so. The slab is Ir72, with its lowest 36 atoms held, in a cell of 1.09 nm² by 25 Å, with a dipole correction. Its k-mesh is 2×2 shifted for structures and 3×3 shifted for energies, which are extrapolated from a Gaussian smearing of 0.2 eV. Each energy had a search for lower electronic states. rev-vdW-DF2's also tested for a magnet, and the other methods have spin only where it found one. Wavenumbers are with the slab held still, so by the reduced mass the stretch of a bond to one of its atoms is too low, by up to about half where that atom is much the lighter. Reactants and products are each at their lowest found, and apart, from runs that aren't among those timed here. Atoms count as bonded within 1.22 times the sum of their covalent radii plus 0.1 Å, and hollows of different stacking aren't told apart.", "search": "The learned potential PET-MAD began 18 scans and 40 guesses with the bonds half made, and refined the lowest, which it also tried at 24 other places. Another learned potential climbed from 32 copies of the lowest tops. DFT tried 3 of the lowest paths, and a lower one may exist. Moves between sites and conformers are taken to be faster than the step. One calculator jumped between all these structures, which is the likely cause of any warning on its trajectory's energy.", "known_errors": ["Against 15 barriers of small molecules on Ru, Rh, Ir and NiAl, derived from measurements (three are those of functionals that match molecular beams, one of them RPBE), the mean absolute error was 0.41 eV (46% of the mean size) in rev-vdW-DF2, 0.50 (55%) in r²SCAN+rVV10, 0.35 (39%) in optB88-vdW and 0.16 (18%) in RPBE. On average rev-vdW-DF2 put the 7 from the gas 0.56 eV (77%) too low, the 5 splittings on the surface 0.29 eV (31%) too low and the 3 recombinations 0.28 eV (22%) too high. In rev-vdW-DF2, 29 differences between them of over 0.2 eV (0.87 on average) were 58% off, and 86% had the right sign. So rev-vdW-DF2 missed our pass mark (0.2 eV and 25%, with differences under 50% off and 85% right in sign). RPBE met it. Trends between faces are barely tested. No measured case had a halogen, a precursor or a large ligand, or was on Mo or a silicide.", "A random 162 steps were searched again on PET-MAD alone, about three times as hard and from another seed. In rev-vdW-DF2 its top was over 0.1 eV lower (about 14% of a typical barrier) in 24, and that much higher in 11. Only 10 of the lower ones were converged saddles that lead to the products, and those were at most 0.5 eV lower.", "As a test of the program alone, VASP made r²SCAN+rVV10 single points on the same structures for 1099 steps of smaller fragments without spin. Its barriers differed from our DFT code's by a mean 0.004 eV (0.6% of their mean size), and by at most 0.03."], "outcome": "The top is a saddle that was converged on DFT's forces, with a negative curvature along its mode. DFT relaxations from its two sides gave the structures before and after it. Those could stop at 0.05 eV/Å, so either may be a shelf and no true minimum.", "top_above_the_reactants_eV": {"rev-vdW-DF2": 0.92, "r²SCAN+rVV10": 0.89, "optB88-vdW": 0.95, "RPBE": 1.18, "range": "0.29 eV, 29% of their mean size (0.06 eV without RPBE)"}, "reaction_energy_eV": {"rev-vdW-DF2": -1.53, "r²SCAN+rVV10": -1.64, "optB88-vdW": -1.51, "RPBE": -1.63, "range": "0.13 eV, 8% of their mean size (0.13 eV without RPBE)", "signs": "agree"}, "rates": {"about": "By transition-state theory, at kT/h over the highest in free energy of the top and the two sides, with no tunnelling, diffusion or count of equivalent paths. Where two fragments meet, a constant is per site, and is to be multiplied by both coverages. The adsorbate's atoms vibrate harmonically on a rigid slab, with imaginary modes and those under 50 cm⁻¹ raised to that, which understates the entropy of what is loosely bound.", "°C": [200, 300, 400], "forward": {"rev-vdW-DF2_zero_point_change_to_the_top_eV": -0.04, "rev-vdW-DF2_prefactor_over_the_top_at_300_°C_per_s": "5.7e+12", "log10_rate_constant_per_s": {"rev-vdW-DF2": [3.3, 5.0, 6.2], "r²SCAN+rVV10": [3.6, 5.3, 6.4], "optB88-vdW": [3.0, 4.7, 6.0], "RPBE": [0.6, 2.8, 4.3], "range": [3.0, 2.5, 2.1], "range_without_RPBE": [0.6, 0.6, 0.4]}}, "backward": {"rev-vdW-DF2_zero_point_change_to_the_top_eV": 0.0, "rev-vdW-DF2_prefactor_over_the_top_at_300_°C_per_s": "1.2e+12", "log10_rate_constant_per_s": {"rev-vdW-DF2": [-14.1, -9.5, -6.3], "r²SCAN+rVV10": [-15.0, -10.2, -6.9], "optB88-vdW": [-14.2, -9.6, -6.4], "RPBE": [-17.8, -12.6, -8.9], "range": [3.7, 3.1, 2.6], "range_without_RPBE": [0.9, 0.7, 0.6]}}}, "in_rev-vdW-DF2": {"apart": {"cyclo[CH(O)CHCH2CH2CHCH]*": "O to 1 Ir; C to 1 Ir (×3)", "chd*": "C to 1 Ir (×4)", "O*": "O to 2 Ir"}, "along_the_path": {"before": {"eV_against_the_top_on_the_structures_mesh": -0.24, "parting_O1–C2_Å": 1.48, "bonded": "O to 3 Ir; C to 1 Ir (×3)"}, "top": {"eV_against_the_top_on_the_structures_mesh": 0.0, "parting_O1–C2_Å": 1.9, "bonded": "O to 3 Ir; C to 1 Ir (×3)"}, "after": {"eV_against_the_top_on_the_structures_mesh": -1.18, "parting_O1–C2_Å": 2.9, "bonded": "O to 3 Ir; C to 1 Ir (×4)"}}, "at_the_top": {"bonds_to_the_slab_Å": {"O1–Ir(s)": [2.08, 2.11, 2.12], "C4–Ir(s)": [2.17], "C6–Ir(s)": [2.15], "C14–Ir(s)": [2.12]}, "own_bonds_Å": {"C2–C4": 1.45, "C4–C6": 1.45, "C6–C8": 1.52, "C8–C11": 1.53, "C2–C14": 1.48, "C11–C14": 1.54}, "bader_charge_e": -0.65, "bader_charges_e": {"O1": -0.8, "C2": 0.13, "C4": -0.1, "C6": -0.08, "C8": 0.05, "C11": 0.04, "C14": -0.1}, "work_function_eV": {"clean": 5.53, "with_it": 4.52}, "d_band_centre_of_the_bonded_atoms_when_clean_eV": -2.1, "largest_move_of_a_slab_atom_Å": 0.1, "wavenumbers_cm-1": "266i 97 159 167 213 240 345 365 390 441 450 501 527 614 733 804 823 856 877 896 952 976 1019 1039 1070 1081 1134 1159 1174 1249 1294 1302 1331 1360 1368 1417 1428 2876 2902 2942 2971 2981 3001 3034 3054", "structure_Å": "O1 0.00 0.00 0.20; C2 -0.57 -0.71 1.86; H3 0.01 0.10 2.32; C4 0.00 -2.05 1.91; H5 1.09 -2.12 2.04; C6 -0.84 -3.19 2.22; H7 -0.29 -4.08 2.56; C8 -2.21 -3.01 2.83; H9 -2.22 -3.50 3.81; H10 -2.96 -3.54 2.21; C11 -2.61 -1.54 2.99; H12 -3.70 -1.42 3.03; H13 -2.21 -1.17 3.95; C14 -2.04 -0.62 1.88; H15 -2.37 0.42 2.03; Ir(s) -1.36 0.55 -1.31; Ir(s) 0.84 -1.23 -1.32; Ir(s) 1.21 1.45 -0.68; Ir(s) -0.64 -3.02 0.08; Ir(s) -2.83 -1.28 0.03"}}, "run_times": ["a search for a fragment's poses with the learned potential PET-MAD (87 atoms): 590 s on 16 vCPUs (AMD EPYC).", "a search for a step's saddles with the learned potential PET-MAD (87 atoms): 1,496 s on 16 vCPUs (AMD EPYC).", "rev-vdW-DF2 search for a saddle and its ends in our DFT code, with the learned potential PET-MAD choosing the steps (87 atoms): 1,220 s on 16 vCPUs (Intel Xeon).", "rev-vdW-DF2 relaxation of a slab in our DFT code (72 atoms): 37 s on 16 vCPUs (AMD EPYC).", "rev-vdW-DF2 single point on a slab in our DFT code, with a search for lower electronic states, 3 runs (72 to 87 atoms): 23 to 784 s each on 16 vCPUs (AMD EPYC).", "r²SCAN+rVV10 single point on a slab in our DFT code, with a search for lower electronic states, 2 runs (72 to 87 atoms): 120 to 699 s each on 16 vCPUs (AMD EPYC, Intel Xeon).", "optB88-vdW single point on a slab in our DFT code, with a search for lower electronic states, 2 runs (72 to 87 atoms): 48 to 120 s each on 16 vCPUs (AMD EPYC).", "RPBE single point on a slab in our DFT code, with a search for lower electronic states, 2 runs (72 to 87 atoms): 37 to 150 s each on 16 vCPUs (AMD EPYC, Intel Xeon).", "searches for saddles and their ends with a learned potential, and not DFT (87 atoms): 15 s on one shared H100.", "rev-vdW-DF2 force constants of an adsorbate by finite differences in our DFT code, 3 runs (87 atoms): 522 to 1,963 s each on 16 vCPUs (AMD EPYC, Intel Xeon)."]}